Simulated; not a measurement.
{"formula": "Tb2S3", "space_group": "Pnma", "property": "point defect", "of": {"defect": "O on S's site", "site": ["S", "4c", 0.2724, 0.25, 0.1961]}, "method": {"name": "HSE06 supercell at one k-point, with the atoms held where r²SCAN left them after a search in PBEsol, and corrected for its size", "program": "VASP 6.6.1, with our DFT code for the band gap and the permittivities, and pydefect 0.10.1 for the correction"}, "notes": ["An electron that might trap itself beside it wasn't sought. Only the nearest neighbours are listed, so longer bonds may be left out.", "The remaining notes are on the crystal's structure and ground state.", "Tb is calculated as trivalent, with its 4f electrons held in the core, so their moment and levels are left out. Its PAW file is pslibrary's, regenerated with an added f projector that was set by agreement with VASP."], "caution": "Some of these results are doubtful; see the notes after them.", "values": {"host_band_gap_eV": 1.32, "stable_charges": null, "transition_levels": [{"charges": "+2/0", "above_valence_band_eV": null, "below_conduction_band_eV": null}]}, "structure": {"cell": {"a": 10.676, "b": 3.886, "c": 10.503}, "sites": [["Tb", "4c", 0.01, 0.25, 0.1866], ["Tb", "4c", 0.1919, 0.25, 0.504], ["S", "4c", 0.1193, 0.25, 0.9444], ["S", "4c", 0.2724, 0.25, 0.1961], ["S", "4c", 0.454, 0.25, 0.8731]], "relaxed_in": "r²SCAN", "starting_structure": "a calculated one from the Materials Project"}, "ground_state": {"method": "r²SCAN", "program": "our DFT code", "energy_above_hull_meV_per_atom": 0, "magnetic_order_without_4f_moments": "none"}, "notes_on_the_results": {"notes": ["Charges from +2 to −2 were calculated, in a supercell of 60 atoms whose images lie 10.5 Å apart. There, at one mean-value k-point, away from Γ, VASP relaxed 19 defect structures with PBEsol, and then, with r²SCAN, the best at each charge that the defect held. A relaxation stops, often at its first step in the second functional, once it is predicted to gain under 4 meV more in the first or 8 meV in the second, and that gain is counted. One that runs out of steps may have up to 50 meV left. The size correction (after Kumagai and Oba) uses a static permittivity of 16.9 to 18.4 by axis. Of three sites it is on the one that is lowest at a charge of 0, by 0.01 and 0.42 eV in PBEsol. Its other charges were started only there, and on another site its levels may differ.", "VASP then ran HSE06 on two of the defect's structures and on the perfect cell, with the atoms held. Those are the states that were stable in r²SCAN or might become so, and the hybrid hasn't tested any other charge. The valence-band top is the perfect cell's highest level, moved by r²SCAN's step from its k-point to the true top, and the gap of 1.3 eV is HSE06's by our DFT code. The 4f electrons of Tb are held in the core, so any band edge, level or trapping that they would bring is left out.", "As the Fermi level rises through the gap, the defect's charge seems to go from +2 to 0. (+2/0) isn't settled: at a charge of +1, its electron might trap itself in so polar a crystal, and no distortion that would trap it was calculated. Whatever that state's energy, the charges +2 and 0 cross 0.01 eV above the valence-band top and 1.32 eV below the conduction-band bottom. The charge of 0 may not be stable at all, since the state at a charge of +1 may lie lower. No negative state was found to be stable in the gap.", "Counting from the valence-band top, the study from r²SCAN's energies, in the same gap, has no level in the gap.", "At a charge of 0, it has 3 Tb at 2.22 Å and 1 S at 3.03 Å, where S had 5 Tb at 2.80 to 3.35 Å and 1 S at 3.11 Å (of which 2 Tb are now 3.81 to 4.19 Å away), and lies 0.8 Å off the site. At a charge of +2, it has 1 S at 1.75 Å and 3 Tb at 2.32 to 2.63 Å, where S had 5 Tb at 2.80 to 3.35 Å and 1 S at 3.11 Å (of which 2 Tb are now 4.28 to 4.51 Å away), and lies 1.4 Å off the site.", "At a charge of +2, HSE06 leaves a force of 0.9 eV/Å, net of any in the perfect cell, on an atom, so that state might gain up to some tenths of an eV by relaxing.", "The remaining notes are on the crystal's structure and ground state.", "At its size, the gap in r²SCAN is typically 20 to 40% too narrow, by our tests, and can be under half the real one."], "on_the_method": {"known_error": "This sort of defect wasn't checked systematically, but donors' levels deeper than 0.1 eV were 0.3 eV from measured ones on average, and anion vacancies' 0.5 eV."}}, "run_times": {"this_property": ["Our DFT code, r²SCAN single point (20 atoms, 24 k-points): 10 s on 4 vCPUs (AMD EPYC).", "Our DFT code, HSE06 single point (20 atoms, 32 k-points): 84 s on 32 vCPUs (AMD EPYC).", "Our DFT code, r²SCAN single point with band energies (20 atoms, 48 k-points, bands at 4 k-points): 20 s on 4 vCPUs (AMD EPYC).", "Our DFT code, r²SCAN DFPT Γ-point phonons, permittivity and Born charges with their ground state (20 atoms, 72 k-points, 432-point k-mesh for the field's response in a reduced basis): 13 min on 16 vCPUs (AMD EPYC).", "pydefect, finite-size charge corrections, 15 runs: 2 to 4 s each on 4 vCPUs, summing to 44 s.", "Its runs, timed or not, include those on the perfect crystal, and the semilocal search for the defect's structures."]}}